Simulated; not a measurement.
{"formula": "PtS", "space_group": "P4_2/mmc", "property": "point defect", "of": {"defect": "S vacancy"}, "method": {"name": "DD-RSH-CAM supercell at one k-point, with the atoms held where r²SCAN left them after a search in PBEsol, and corrected for its size", "program": "VASP 6.6.1, with our DFT code for the band gap and the permittivities, and pydefect 0.10.1 for the correction", "known_error": "Seven anion vacancies' levels were 0.2 eV from measured ones on average."}, "notes": ["Charges from +2 to 0 were calculated, in a supercell of 48 atoms whose images lie 9.9 Å apart. There, at one k-point, VASP relaxed six defect structures with PBEsol, and then, with r²SCAN, the best at each charge that the defect held. A relaxation stops, often at its first step in the second functional, once it is predicted to gain under 4 meV more in the first or 8 meV in the second, and that gain is counted. One that runs out of steps may have up to 50 meV left. The size correction (after Kumagai and Oba) uses a static permittivity of 12.3 to 16.5 by axis."], "caution": "Some of these results are doubtful; see the notes after them.", "values": {"host_band_gap_eV": 1.67, "stable_charges": [0], "further_charges_may_be_stable": true, "transition_levels": []}, "structure": {"cell": {"a": 3.495, "c": 6.112}, "sites": [["Pt", "2c", 0, 0.5, 0], ["S", "2e", 0, 0, 0.25]], "relaxed_in": "r²SCAN", "starting_structure": "a measured one from the Crystallography Open Database"}, "ground_state": {"method": "r²SCAN", "program": "our DFT code", "energy_above_hull_meV_per_atom": 0, "magnetic_order": "none"}, "notes_on_the_results": {"notes": ["VASP then ran DD-RSH-CAM on one of the defect's structures and on the perfect cell, with the atoms held. Those are the states that were stable in r²SCAN or might become so, and the hybrid hasn't tested any other charge. The valence-band top is the perfect cell's highest level, moved by r²SCAN's step from its k-point to the true top, and the gap of 1.7 eV is DD-RSH-CAM's by our DFT code. These values leave out spin–orbit coupling, which narrows the ground state's gap by 0.09 eV. DD-RSH-CAM's share of exact exchange falls from 100% at short range to 8% at long range, which is the inverse of the crystal's electronic permittivity, and is half way between at 0.3 Å. Where a band edge is made of d levels whose shell isn't full, DD-RSH-CAM's gap can be far too wide: by 1 to 3 eV in the monoxides from MnO to NiO (Liu et al., 2020, J. Phys.: Condens. Matter 32, 015502). In our tests it is 0.7 eV too wide in TiO₂, whose shell is empty, and in LiCoO₂, whose cobalt has no moment, it is 6.5 eV where HSE06 gives 4.2.", "The defect is neutral at every Fermi level, with no level found in the gap. No positive state was found to be stable in the gap. No negative state was found to be stable in the gap.", "Counting from the valence-band top, the study from r²SCAN's energies, in HSE06's gap of 1.7 eV, has no level in the gap.", "At a charge of 0, its 4 nearest Pt (at first 2.32 Å away) move about 0.1 Å inwards.", "No run was made at a negative charge, since the search stops where PBEsol shows no level of the defect's own for more electrons, so such a state isn't ruled out.", "The remaining notes are on the crystal's structure and ground state.", "Learned potentials relaxed some other structures of this formula and put them higher, and DFT didn't calculate them, so one may still be lower.", "At its size, the gap in r²SCAN is typically 20 to 40% too narrow, by our tests, and can be under half the real one."]}, "run_times": {"this_property": ["Our DFT code, r²SCAN DFPT permittivity and Born charges with their ground state (4 atoms, 486 k-points, 800-point k-mesh for the field's response in a reduced basis): 3.7 min on 4 vCPUs (Intel Xeon).", "Our DFT code, RPA@r²SCAN dielectric matrix at one q-point with its ground state (4 atoms, 8 k-points, 670 empty bands, 150 eV screening cutoff): 4 s on 4 vCPUs (AMD EPYC).", "Our DFT code, DD-RSH-CAM single point (4 atoms, 216 k-points): 9 s on 16 vCPUs (AMD EPYC).", "Our DFT code, DD-RSH-CAM's screened stand-in single point with band energies (4 atoms, 216 k-points, bands at 2 k-points): 18 s on 16 vCPUs (AMD EPYC).", "Our DFT code, r²SCAN single point (4 atoms, 128 k-points): 1 s on 4 vCPUs (AMD EPYC).", "Our DFT code, HSE06 single point with band energies (4 atoms, 216 k-points, bands at 2 k-points): 30 s on 16 vCPUs (AMD EPYC).", "Our DFT code, r²SCAN single point with band energies (4 atoms, 405 k-points, bands at 4 k-points): 3 s on 4 vCPUs (AMD EPYC).", "Our DFT code, r²SCAN DFPT Γ-point phonons, permittivity and Born charges with their ground state (4 atoms, 486 k-points, 800-point k-mesh for the field's response in a reduced basis): 63 s on 16 vCPUs (AMD EPYC).", "pydefect, finite-size charge corrections, 3 runs: 2 s each on 4 vCPUs, summing to 6 s.", "Its runs, timed or not, include those on the perfect crystal, and the semilocal search for the defect's structures."]}}